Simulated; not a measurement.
{"material": "amorphous Si₆₅Ge₂₄Zr₁₁ oxide", "family": "silicate glasses and oxynitrides", "design": {"base": "Si", "second": "Zr", "second_percent": 11, "third": "Ge", "third_percent": 24, "fourth": null, "fourth_percent": 0, "nitrogen": 0}, "nominal_atomic_percent": {"Ge": 8.0, "O": 66.67, "Si": 21.67, "Zr": 3.67}, "method": "One cell of this glass, which learned potentials quenched from the melt and DFT then relaxed. One cell's values scatter about the glass's. Springs kept the hot anions from pairing. So fast a quench leaves more disorder than a real glass has, and the composition may really crystallise or unmix. VASP then calculated the cells in r²SCAN+rVV10 at one k-point, without spin. A cell counts as relaxed if no force is over 0.15 eV/Å. A learned potential proposes how the ions follow a strain or a field, and directions in which it slides are pinned. That can leave one cell's modulus a fifth too high. The moduli are Voigt's averages, an upper bound. Neighbours are counted within 1.32 times the cation's usual distance to its three nearest anions, and their means are over the cations. The mean bond length averages each kind of bond's median. The formation energy is from the elements' crystals and molecules, whose runs had their own cutoff and k-meshes, with no correction. The electrons' responses are plain r²SCAN's. The spectrum is of independent electrons on a finer mesh, with the empty bands raised by HSE06's shift. Tauc's line is fitted where α is 30,000 to 200,000 per cm, and no gap is given where it ends well below the cells' lowest transitions. The index is at 633 nm, from ε∞ in a finite field, with that spectrum's dispersion.", "check_against_measurements": {"summary": "Against measurements on dense films and bulk glasses of oxides and oxynitrides, this method's mean error, and its root-mean-square error in a change, were: density 1% low and 5% (45 cases); Young's modulus 18% low and 21% (29 cases); index 1% high and 3% (34 cases); dielectric constant κ 3% low and 37% (76 cases); Tauc gap 13% low and 23% (31 cases, and 1 with no value). Over amorphous materials of all sorts, they were 1% high and 2% for 50 bond lengths, and 1% high and 13% for 53 coordination numbers. No formation energy or thermal conductivity was compared.", "properties": {"density": {"bar": "met", "least_change_taken_as_resolved": "12%"}, "Young's modulus": {"bar": "missed, with an error in a change of 21% (23% among films), against a bar of 11% and 64% for predicting no change", "least_change_taken_as_resolved": "26%"}, "refractive index": {"bar": "missed, with an error in a change of 4.1% among films, against a bar of 3.5% and 19% for predicting no change", "least_change_taken_as_resolved": "7%"}, "dielectric constant κ": {"bar": "missed, with an error in a change of 37% (45% among films), against a bar of 15% and 90% for predicting no change", "least_change_taken_as_resolved": "57%"}, "Tauc gap": {"bar": "missed, with an error in a change of 23%, against a bar of 9% and 39% for predicting no change", "least_change_taken_as_resolved": "26%"}, "mean bond length": {"bar": "missed, with an error in a change of 2.7% among films, against a bar of 2% and 22% for predicting no change", "least_change_taken_as_resolved": "4%"}, "mean coordination number": {"bar": "missed, with an error in a change of 13% (15% among films), against a bar of 10% and 69% for predicting no change", "least_change_taken_as_resolved": "17%"}}}, "atoms_in_the_cell": {"Ge": 8, "O": 68, "Si": 22, "Zr": 4}, "density_g_per_cm3": 2.712, "youngs_modulus_gpa": 60.254, "mean_coordination": 4.118, "mean_bond_length_angstrom": 1.704, "formation_energy_ev_per_atom": -2.713, "static_dielectric_constant": 4.947, "refractive_index": 1.537, "tauc_gap_ev": 5.972, "bulk_modulus_gpa": 38.937, "shear_modulus_gpa": 24.255, "electronic_dielectric_constant": 2.326, "hse06_gap_between_levels_at_gamma_ev": 5.711, "failures": [], "structure_from_the_learned_potential": {"cubic_cell_side_angstrom": 11.763, "positions_angstrom": {"Ge": [[5.59, 1.374, 0.03], [10.315, 2.927, 10.34], [8.412, 9.544, 6.284], [2.763, 4.009, 10.161], [1.365, 9.455, 6.553], [8.734, 10.53, 3.103], [6.53, 3.895, 3.97], [7.625, 6.786, 7.232]], "O": [[7.782, 5.009, 3.589], [8.802, 10.288, 4.81], [2.835, 6.798, 1.605], [9.229, 2.352, 1.907], [1.985, 1.543, 5.211], [5.132, 0.942, 1.658], [4.054, 4.482, 9.128], [10.344, 5.211, 4.53], [7.296, 1.324, 11.724], [10.696, 3.451, 8.715], [5.182, 10.685, 8.231], [0.077, 1.348, 2.059], [2.442, 8.367, 3.632], [9.91, 9.02, 6.988], [4.037, 6.891, 10.775], [2.997, 9.789, 7.094], [7.895, 0.269, 2.94], [0.947, 10.061, 4.983], [2.275, 6.84, 8.62], [3.127, 3.885, 5.824], [3.995, 0.299, 6.318], [3.055, 11.075, 3.984], [7.3, 8.194, 6.236], [3.428, 5.934, 4.097], [9.423, 1.455, 10.104], [9.203, 8.385, 11.466], [9.232, 4.115, 10.973], [11.55, 7.77, 8.707], [2.889, 2.352, 1.862], [11.241, 10.122, 0.202], [7.473, 6.076, 11.21], [7.635, 10.733, 7.275], [11.376, 3.842, 2.57], [1.199, 4.343, 9.534], [4.183, 6.173, 6.685], [4.316, 1.596, 4.064], [2.738, 4.768, 11.731], [9.331, 5.809, 1.263], [8.225, 5.62, 6.08], [0.914, 6.078, 3.356], [0.236, 5.469, 7.44], [8.858, 7.0, 8.476], [10.011, 1.821, 4.05], [4.651, 0.478, 10.658], [7.295, 4.114, 1.064], [11.113, 8.358, 2.105], [8.83, 11.015, 11.416], [2.92, 0.137, 8.769], [2.695, 2.277, 10.487], [5.02, 5.56, 1.026], [6.975, 9.287, 9.503], [10.386, 10.842, 2.613], [10.141, 9.851, 9.516], [0.336, 10.162, 7.769], [11.7, 2.611, 11.337], [5.14, 3.089, 11.695], [1.092, 2.959, 7.252], [0.765, 3.862, 4.825], [2.064, 0.132, 11.41], [8.942, 7.266, 3.92], [8.089, 9.248, 2.155], [6.322, 6.668, 8.443], [1.112, 7.732, 6.449], [7.209, 0.145, 9.475], [5.325, 3.449, 2.549], [1.182, 10.277, 2.306], [5.489, 4.552, 5.134], [7.339, 2.392, 4.135]], "Si": [[3.077, 0.68, 10.275], [8.397, 5.003, 0.244], [10.89, 9.183, 8.258], [10.726, 2.352, 2.633], [8.233, 0.542, 10.654], [11.743, 4.824, 3.819], [2.386, 6.793, 3.178], [0.345, 4.042, 8.203], [4.003, 5.199, 5.443], [5.711, 4.142, 1.012], [3.299, 0.639, 4.904], [1.75, 3.052, 5.778], [3.774, 11.115, 7.612], [8.839, 5.81, 4.572], [11.445, 9.917, 1.813], [4.295, 2.017, 2.524], [1.931, 9.913, 3.697], [0.876, 6.908, 7.847], [3.619, 6.11, 0.35], [8.542, 1.7, 3.279], [9.891, 9.838, 11.112], [6.747, 10.618, 8.623]], "Zr": [[4.214, 6.407, 8.713], [7.847, 7.59, 10.026], [1.356, 1.739, 0.628], [9.301, 7.647, 1.986]]}}, "structure_relaxed_by_dft": {"cubic_cell_side_angstrom": 11.754, "positions_angstrom": {"Ge": [[5.587, 1.383, 0.031], [10.304, 2.914, 10.34], [8.397, 9.526, 6.271], [2.771, 4.004, 10.15], [1.352, 9.447, 6.54], [8.708, 10.521, 3.086], [6.52, 3.921, 3.953], [7.634, 6.768, 7.245]], "O": [[7.737, 5.082, 3.587], [8.719, 10.318, 4.801], [2.822, 6.797, 1.601], [9.243, 2.357, 1.867], [1.983, 1.539, 5.201], [5.132, 0.953, 1.663], [4.061, 4.486, 9.112], [10.323, 5.188, 4.481], [7.297, 1.344, 11.717], [10.682, 3.449, 8.717], [5.176, 10.657, 8.22], [0.087, 1.315, 2.055], [2.437, 8.366, 3.631], [9.908, 8.999, 6.951], [4.032, 6.891, 10.764], [2.987, 9.776, 7.082], [7.887, 0.28, 2.895], [0.934, 10.064, 4.971], [2.267, 6.818, 8.613], [3.112, 3.888, 5.816], [3.992, 0.302, 6.322], [3.059, 11.067, 3.984], [7.282, 8.173, 6.252], [3.432, 5.932, 4.088], [9.433, 1.43, 10.102], [9.214, 8.365, 11.468], [9.214, 4.1, 10.968], [11.542, 7.764, 8.689], [2.884, 2.359, 1.875], [11.23, 10.129, 0.199], [7.472, 6.064, 11.235], [7.649, 10.702, 7.299], [11.408, 3.82, 2.547], [1.202, 4.333, 9.529], [4.172, 6.179, 6.676], [4.326, 1.601, 4.074], [2.743, 4.764, 11.722], [9.34, 5.782, 1.29], [8.252, 5.614, 6.085], [0.916, 6.071, 3.359], [0.233, 5.455, 7.428], [8.866, 7.006, 8.495], [10.003, 1.821, 4.025], [4.653, 0.475, 10.653], [7.285, 4.102, 1.092], [11.105, 8.355, 2.094], [8.809, 10.993, 11.416], [2.916, 0.123, 8.766], [2.706, 2.271, 10.475], [5.018, 5.572, 1.03], [6.955, 9.271, 9.52], [10.372, 10.829, 2.624], [10.112, 9.828, 9.502], [0.322, 10.16, 7.757], [11.693, 2.612, 11.335], [5.132, 3.103, 11.675], [1.093, 2.946, 7.254], [0.743, 3.852, 4.832], [2.065, 0.129, 11.411], [8.968, 7.298, 3.941], [8.075, 9.234, 2.128], [6.333, 6.633, 8.453], [1.113, 7.719, 6.43], [7.196, 0.141, 9.479], [5.302, 3.462, 2.544], [1.182, 10.281, 2.301], [5.477, 4.541, 5.137], [7.344, 2.424, 4.08]], "Si": [[3.079, 0.67, 10.269], [8.397, 4.981, 0.271], [10.869, 9.171, 8.24], [10.733, 2.34, 2.615], [8.224, 0.538, 10.655], [11.739, 4.811, 3.801], [2.383, 6.792, 3.176], [0.343, 4.031, 8.2], [3.994, 5.197, 5.437], [5.7, 4.149, 1.011], [3.304, 0.642, 4.905], [1.74, 3.045, 5.774], [3.77, 11.097, 7.607], [8.84, 5.829, 4.568], [11.435, 9.919, 1.811], [4.295, 2.025, 2.534], [1.931, 9.913, 3.692], [0.873, 6.895, 7.83], [3.612, 6.114, 0.353], [8.541, 1.708, 3.237], [9.88, 9.827, 11.104], [6.737, 10.601, 8.629]], "Zr": [[4.216, 6.413, 8.703], [7.842, 7.58, 10.045], [1.363, 1.733, 0.633], [9.295, 7.636, 1.987]]}}, "run_times": ["melt and quench on the learned potential PET-MAD-S 1.6 (with VASP's single points, to correct its pressure), 6 runs (99 to 102 atoms): 7,019 to 9,919 s each on 4 vCPUs (AMD EPYC).", "r²SCAN+rVV10 relaxation in VASP, 6 runs (99 to 102 atoms): 550 to 1,541 s each on 16 vCPUs (AMD EPYC, Intel Xeon).", "r²SCAN response to a field in VASP, 4 runs (99 to 102 atoms): 1,474 to 3,152 s each on 16 vCPUs (AMD EPYC).", "r²SCAN+rVV10 force constants in VASP, 4 runs (99 to 102 atoms): 1,177 to 1,737 s each on 16 vCPUs (AMD EPYC).", "r²SCAN+rVV10 elastic constants in VASP, 6 runs (99 to 102 atoms): 1,809 to 3,466 s each on 16 vCPUs (AMD EPYC).", "HSE06 levels in VASP, 4 runs (99 to 102 atoms): 180 to 354 s each on 16 vCPUs (AMD EPYC).", "r²SCAN optical spectrum in VASP, 4 runs (99 to 102 atoms): 574 to 1,047 s each on 16 vCPUs (AMD EPYC, Intel Xeon).", "r²SCAN response to a field in VASP (again, by damped steps, as the Born charges had missed their sum rule) (99 atoms): 2,205 s on 16 vCPUs (AMD EPYC)."]}